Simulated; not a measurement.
{"formula": "MgCd4Se5", "space_group": "I-4", "property": "point defect", "of": {"defect": "Mg vacancy"}, "method": {"name": "r²SCAN+rVV10 supercell at one k-point, searched from several starting structures in PBEsol, corrected for its size, and set against HSE06's band edges", "program": "VASP 6.6.1, with our DFT code for the band edges and the permittivity, and pydefect 0.10.1 for the correction", "known_error": "This sort of defect wasn't checked systematically, but donors' levels deeper than 0.1 eV were 0.4 eV from measured ones on average, and anion vacancies' 0.6 eV, and localised holes were up to 0.8 eV too deep; formation energies were 0.5 eV off for Schottky and Frenkel pairs, nearly all in halides, and a like calculation of neutral oxygen vacancies was 0.8 eV off."}, "notes": ["Charges from +4 to −2 were calculated, in a supercell of 50 atoms whose images lie 9.6 Å apart. There, at one mean-value k-point, away from Γ, VASP relaxed 33 defect structures with PBEsol, and then, with r²SCAN+rVV10, the best at each charge that the defect held. A relaxation stops, often at its first step in the second functional, once it is predicted to gain under 4 meV more in the first or 8 meV in the second, and that gain is counted. One that runs out of steps may have up to 50 meV left. The size correction (after Kumagai and Oba) uses a static permittivity of 9.0.", "At a charge of 0 or above, the vacancy's holes can bond the anions around it in many ways. So further starting structures brought those anions together, or moved one towards the empty site. The most promising new structures, if any, were also relaxed in r²SCAN+rVV10, and count where it finds them clearly lower. A still lower one isn't ruled out.", "The remaining notes are on the crystal's structure and ground state.", "The gap in r²SCAN+rVV10 is typically 20 to 30% too narrow, by our tests."], "caution": "Some of these results are doubtful; see the notes after them.", "structure": {"cell": {"a": 9.589, "c": 6.065}, "sites": [["Mg", "2a", 0, 0, 0], ["Cd", "8g", 0.1003, 0.2984, 0.5008], ["Se", "2c", 0, 0.5, 0.25], ["Se", "8g", 0.0973, 0.8044, 0.757]], "relaxed_in": "r²SCAN+rVV10", "starting_structure": "a calculated one, made by putting other elements into a structure from the Materials Project or the Crystallography Open Database and relaxing it with the learned potential PET-OMat"}, "values": {"host_band_gap_eV": 1.94, "stable_charges": [2, -1, -2], "further_charges_may_be_stable": true, "transition_levels": [{"charges": "+2/-1", "above_valence_band_eV": null, "below_conduction_band_eV": null}, {"charges": "-1/-2", "above_valence_band_eV": 1.04, "below_conduction_band_eV": 0.9, "kind": "hole localised at the defect"}], "formation_energy_with_fermi_level_at_valence_band_top_eV": {"+4": 1.81, "+3": 1.37, "+2": 1.32, "0": 2.33, "-1": 2.79, "-2": 3.84}, "formation_energy_with_fermi_level_in_mid_gap_eV": 1.82, "growth_for_these_energies": {"favours_the_defect": "most", "chemical_potentials_from_elements_at_0_K_eV": {"Mg": -2.88}, "in_equilibrium_with": ["the phases into which the crystal would decompose, in its place", "solid MgSe from the Materials Project", "solid MgSe₂ from the Materials Project"]}, "opposite_growth": {"chemical_potentials_from_elements_at_0_K_eV": {"Mg": -1.49}, "in_equilibrium_with": ["the phases into which the crystal would decompose, in its place", "elemental Cd", "solid CdSe from the Materials Project", "solid MgSe from the Materials Project"], "adds_to_formation_energy_eV": 1.39}, "unpaired_electrons": {"+2": 0, "-1": 1, "-2": 0}, "capture_of_a_carrier": {"charge_before": -1, "captures": "electron", "zero_phonon_line_eV": 0.9, "relaxation_energy_eV": 0.48, "mean_phonon_energy_meV": 13, "huang_rhys_factor": 36.5, "classical_barrier_to_nonradiative_capture_eV": 0.09, "emission_peak_if_radiative_eV": 0.42, "emission_width_at_300_K_eV": 0.37}}, "ground_state": {"method": "r²SCAN+rVV10", "program": "our DFT code", "energy_above_hull_meV_per_atom": 6, "magnetic_order": "none"}, "notes_on_the_results": {"notes": ["Aligned by the mean electrostatic potential, HSE06's valence-band top lies 0.28 eV below r²SCAN+rVV10's, and its conduction-band bottom 0.21 eV above r²SCAN+rVV10's, whose gap is 1.44 eV with the supercell's settings. Unless it is said below, a deep level stays put while those edges move, so its depth changes by that edge's shift.", "The level (+2/−1) isn't settled, since if the localised hole comes out too deep, it comes out too near the valence band. The crossing (+2/−2) doesn't depend on that, and lies 0.63 eV above the valence-band top. At the level (−1/−2) the hole is localised on a single Se (one with 3 Cd neighbours). Its energy is taken from the orbital that it empties, in the distorted cell with that orbital filled, since r²SCAN would spread it out, and moves with the valence-band top from r²SCAN to HSE06.", "At a charge of −2, its 4 nearest Se (at first 2.56 Å away) move about 0.25 Å inwards. At a charge of +2, one Se atom nearby moves 3.1 Å, into the empty site, and then has 3 Se at 2.56 to 2.62 Å. At a charge of −1 the defect has the localised hole. 66% of its orbital is on one Se. The Se's 3 bonds to Cd, of 2.60 Å, lengthen by 0.09 Å. The Se moves 0.48 Å relative to those neighbours.", "At a charge of 0 it or the atoms near it can rearrange, but the best such structure that was found misses being stable by 0.03 eV where it comes nearest: its 4 nearest Se (at first 2.56 Å away) move by 0.2 to 0.6 Å inwards, and two Se have formed a bond of 2.42 Å.", "These energies put the crystal 6 meV per atom above its competing phases of other formulas, which is within the functional's error, so it is taken as level with them, which narrows the chemical potentials' range or fixes them.", "At a charge of −1 the defect can capture an electron from the conduction-band bottom, which frees 0.90 eV. The atoms then move, by 7.1 amu^½ Å in mass-weighted distance, and give 0.48 eV to phonons, so the emission peaks at 0.42 eV. Of that relaxation, 0.10 eV is the correction for the cell's size, mostly for the ions' polarisation beyond it. The motion and its forces are only those within the cell. By the forces that set off that motion, the phonons' mean energy is 13 meV, and so the Huang–Rhys factor is 37. That makes the band 0.19 eV wide at half its height in the cold, and 0.37 eV at 300 K. The two states' parabolas cross 0.09 eV up, which is the classical barrier to capture without light. Any error in HSE06's gap passes into these energies. Stiff modes rule the phonons' mean energy, so the Huang–Rhys factor is a lower bound. In our tests in GaN, this method's emission peaks were 0.15 to 0.9 eV too low.", "These numbers aren't settled, and are only for information. Counted from the valence-band top, the runs put the level (+2/−1) at 0.49 eV.", "With the Fermi level less than 0.02 eV below the conduction-band bottom its energy is below zero, so it would form until it had pushed the Fermi level back.", "The size correction reaches 1.9 eV, so the energy at a charge of +4 is less sure. At a charge of +2 it has in effect become Se on Mg's site beside a vacancy of Se. No barrier to that change was calculated, so a plain vacancy may persist, with other levels. Only the nearest neighbours are listed, so longer bonds may be left out."]}, "run_times": {"this_property": ["Our DFT code, r²SCAN single point, 2 runs (10 atoms): 7 s (32 k-points) and 14 s (160 k-points) on 4 vCPUs (AMD EPYC).", "Our DFT code, r²SCAN single point with band energies, 2 runs (10 atoms, 32 k-points): 7 s (bands at 3 k-points) and 23 s (bands at 45 k-points) on 4 vCPUs (AMD EPYC).", "Our DFT code, HSE06 single point (10 atoms, 45 k-points): 44 s on 16 vCPUs (Intel Xeon).", "Our DFT code, r²SCAN single point with band energies (10 atoms, 81 k-points, bands at 4 k-points): 11 s on 4 vCPUs (AMD EPYC).", "Our DFT code, r²SCAN DFPT Γ-point phonons, permittivity and Born charges with their ground state (10 atoms, 48 k-points, 192-point k-mesh for the density and further k-points of its own for the field's response): 6.6 min on 4 vCPUs (Intel Xeon Platinum 8488C).", "pydefect, finite-size charge corrections, 40 runs: 2 to 5 s each on 4 vCPUs, summing to 1.7 min.", "Its runs, timed or not, include those on the perfect crystal, and any on an element, but not those behind its hull of competing phases."]}}